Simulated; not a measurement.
{"formula": "Ba6PdCu", "space_group": "P-31c", "property": "surface energy and work function", "of": {"face": "(1 0 -1 1)", "terminations": ["Ba, with Ba at 0.52 Å and Cu at 0.73 Å beneath it as cut", "Ba, with Ba at 0.48 Å, Ba at 0.99 Å and Pd at 1.29 Å beneath it as cut"]}, "method": {"name": "r²SCAN on a slab", "program": "dft", "known_error": "In our r²SCAN tests on four faces of Fe and Ni, work functions were 0.25 to 1.0 eV too low, and Fe's mean surface energy matched measurement; other magnets' are untested."}, "notes": ["The slab was started in the crystal's magnetic order, and no other was tried at the face.", "The surface stress is rough: in our test on one face of a metal, it went from 0.8 to 1.9 N/m with the mesh and the thickness.", "The cut breaks 2.3 Ba–Cu (3.27 Å) and 1.5 Ba–Pd (3.19 Å) bonds per nm², for the two new faces together.", "The slab's two sides differ, so its energy and stress are their means, and any pair of numbers is in the order of the terminations.", "The slab is bare and stoichiometric. A learned potential (PET-OMat) chose its cut and starting positions, from which r²SCAN relaxed it, with its middle held. A reconstruction may have been missed, and no other thickness was tried.", "The remaining notes are on the crystal's structure and ground state.", "r²SCAN can give a metal moments that are too large, or that the real one lacks, and can choose the wrong order."], "caution": "Some of these results are doubtful; see the notes after them.", "values": {"mean_surface_energy_J_per_m2": 0.41, "work_function_eV": [2.29, 2.27], "mean_tensile_surface_stress_averaged_over_directions_N_per_m": 0.1, "outer_atoms_move_out_from_slab_middle_A": [{"Ba": -0.09}, {"Ba": -0.07}]}, "structure": {"cell": {"a": 7.938, "c": 15.184}, "sites": [["Ba", "12i", 0.0058, 0.3288, 0.123], ["Pd", "2b", 0, 0, 0], ["Cu", "2c", "1/3", "2/3", 0.25]], "relaxed_in": "r²SCAN", "starting_structure": "a calculated one from the Alexandria database", "slab": {"atoms": 32, "thickness_A": 12.5, "surface_cell": {"a": 7.94, "b": 17.13, "gamma": 76.6}}}, "ground_state": {"method": "r²SCAN", "program": "dft", "energy_above_hull_meV_per_atom": 30, "magnetic_order": "ferromagnetic", "kind_of_order_is_decided_in_this_method": false}, "notes_on_the_results": {"notes": ["Another cut of this face gives 0.42 J/m², as the mean of its two sides.", "Another cut of this face, which the learned potential puts about as low or lower, wasn't calculated to the end or failed a check.", "The remaining notes are on the crystal's structure and ground state.", "The magnetic order is undecided, since no order with opposed spins was tried."]}, "run_times": {"this_property": ["The learned potential PET-OMat, first guess at the structure, which DFT may not use (16 atoms): 8 s on 4 vCPUs (AMD EPYC).", "The learned potential PET-OMat, screening and relaxations of candidate slabs, 3 runs (at most 96 atoms): from 29 s (1 face) to 5.2 min (14 faces) on 16 vCPUs, summing to 7.6 min.", "r²SCAN relaxation in a fixed cell, 6 runs (spin-polarised, cell with vacuum): from 2.4 min (16 atoms, 25 k-points, 4 steps) to 72 min (32 atoms, 15 k-points, 6 steps) on 16 vCPUs, summing to 2.2 h.", "r²SCAN relaxation in a fixed cell (64 atoms, 9 k-points, spin-polarised, cell with vacuum, 20 steps): 2.7 h on 32 vCPUs (Intel Xeon).", "r²SCAN single point, 12 runs (spin-polarised): from 71 s (16 atoms, 49 k-points, cell with vacuum) to 2.6 h (64 atoms, 16 k-points, cell with vacuum) on 16 vCPUs, summing to 5.8 h.", "Together these used 218 vCPU-hours.", "These runs were for 7 cuts of its faces together."]}}